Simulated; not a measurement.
{"title": "Infrared bands before and after a step. Next cycle's ligand exchange, on α-cristobalite SiO₂(101) with 4.9 single silanols per nm²: first InMe₃ binds at O–H and loses Me as CH₄; then H₂O replaces the grafted group's Me with OH, releasing CH₄ (twice); and in this step HfCl₄ binds at the grafted group's O–H and loses Cl as HCl", "sort": "next cycle's ligand exchange", "process": "Steps of this sort occur in a precursor's half-cycle of atomic layer deposition. These molecules and this surface are one of many combinations that were calculated for comparison, and need not be a working process.", "equation": "In–O–H* + HfCl₄ → In–O–HfCl₃* + HCl", "notation": "A star marks what is bound to the surface. The atoms before a grafted atom count the surface's hydrogens that its ligands have taken, and it may be bonded to more. Me is methyl.", "surface": "α-cristobalite SiO₂(101) with 4.9 single silanols per nm², carrying the product of O–H* + InMe₃ → O–InMe₂* + CH₄, and then of O–InMe₂* + H₂O → O–InMe(OH)* + CH₄, and then of O–InMe(OH)* + H₂O → O–In(OH)₂* + CH₄. Its In atom is bonded to one O and one OH of the face's own", "molecules": ["InMe₃, trimethylindium (TMIn)", "H₂O, water", "HfCl₄, hafnium tetrachloride", "HCl, hydrogen chloride"], "series": [{"series": "on α-cristobalite SiO₂(101) with 4.9 single silanols per nm²: first InMe₃ binds at O–H and loses Me as CH₄; then H₂O replaces the grafted group's Me with OH, releasing CH₄ (twice); and in this step MCl₄ binds at the grafted group's O–H and loses Cl as HCl", "what_changes": "the central atom M", "here": "Hf"}, {"series": "on α-cristobalite SiO₂(101) with 4.9 single silanols per nm²: first InMe₃ binds at O–H and loses Me as CH₄; then H₂O replaces the grafted group's Me with OH, releasing CH₄ (twice); and in this step HfL₄ binds at the grafted group's O–H and loses L as HL", "what_changes": "the ligand L", "here": "Cl"}, {"series": "on α-cristobalite SiO₂(101) with 4.9 single silanols per nm², at a grafted M–OH: HfCl₄ binds at O–H and loses Cl as HCl", "what_changes": "the hydroxide or amide that is grafted beneath", "here": "In(OH)₂"}], "method": {"structures": "The slab was cut from the bulk crystal, with two sheets of tetrahedra. Its lowest layers are held at the bulk's places, and their cut bonds are capped with H. Its top was annealed with the learned potential PET-MAD-S 1.6, and r²SCAN+rVV10 then chose among several forms. The cell has r²SCAN+rVV10's own lattice constants. A learned potential (or in a few steps a rule) proposed the step's product, and r²SCAN+rVV10 in our DFT code relaxed it and the surface before the step. Lower forms may exist. The periodic cell is 12.86 by 12.86 Å at 99°, with about 10 Å of vacuum along z. For this record each method relaxed all but the 40 held atoms again, in that same cell, by our quasi-Newton optimiser on VASP's forces, to 0.015 eV/Å unless a doubt says otherwise.", "dft": "Plane-wave PAW DFT in VASP 6.6.1, with a cutoff of 520 eV, the Γ point alone, Gaussian smearing of 0.01 eV, a dipole correction, and no spin unless a note says so. A value is r²SCAN+rVV10's unless it names another method.", "vibrations": "Each method's force constants are from central differences of its forces, at ±0.03 Å, or ±0.015 Å for an H on C, N, O, F or another H. Only the atoms whose positions are listed move: the added and the reacting groups, some other groups whose bond to H the step stretches, shortens or turns, and some of the atoms that hold them. The others are held in place, and atoms that a translation of the slab relates share their constants.", "bands": "A band gathers nearby modes with one assignment, and gives their summed intensity and their mean wavenumber, weighted by the intensities of r²SCAN+rVV10's modes. Another method's modes, and those with every moving H replaced by D, are matched by overlap, and left out where that is poor. Modes under 300 cm⁻¹ aren't given, nor the slab's own, nor most that are dark because like groups move out of phase. A band's coupling is the kinetic energy that the held neighbours would have as free masses, as a share of its own. It's stated from 4%, where the band is less sure, and the band is left out from 8%, or from 30% for a ligand's own motion. Some that are given still lie among the slab's own phonons, and would mix with them.", "assignments": "Our code makes the assignments, by each bond's share of the potential energy and the bends' kinetic energies. Shares are rough for bends, and for bonds in a ring or a bridge, so a name with a share under half is unsure too. “On” lists a group's bonded neighbours, and a dash says nothing of a bond's order. Symmetric and antisymmetric compare a bridge's bonds to like atoms, and otherwise the like bonds of the atom that is named first. A skeletal bend changes the directions of the named atom's bonds to heavy atoms. Its share is scaled down above 1100 cm⁻¹, where such motion is mostly recoil. A group is called hydrogen-bonded if its H points towards a C, N, O or F within 2.2 Å, and weakly so within 2.6 Å. Those limits are 2.3 and 2.9 Å for a heavier chalcogen or halogen, and 1.8 and 2.05 Å for a hydride. A force constant is the Cartesian one between the bond's two atoms, along the bond, and not a valence one.", "intensities": "An intensity is the usual double-harmonic one, per mole of cells, for only the named directions of the field. The normal one is from the slope of the whole cell's dipole, so it includes the slab's screening, and is that for a field in the vacuum. That slope is found from the forces in fields of ±0.1 V/Å in PBEsol, and otherwise from the displacements. The in-plane one sums both directions, from PBEsol's Born charges by perturbation theory, with no dipole correction. These are rough on so few k-points, and what their sum misses zero by is taken off the slab's own heavy atoms. ", "anharmonicity": "“With anharmonicity” is an estimate for stretches of H, which takes each bond as a Morse oscillator whose exponent is from DFT's forces at ±0.06 Å, with one exponent for all of a carbon's H. It's rough for hydrogen-bonded groups."}, "known_errors": ["Against 27 measured bands of groups on oxides and nitrides, mostly as powders or films, r²SCAN+rVV10's wavenumbers (with anharmonicity for stretches of H, and otherwise harmonic) are a median 1.5% off, or 27 cm⁻¹, with 11 too high. 25 are within 6%, and the worst is 9% off. Of 24 differences of 20 cm⁻¹ or more between like bands, 19 have the right sign, and their median error is 60%. 2 more measured bands couldn't be matched with a calculated one. 1 hadn't finished, and couldn't turn the verdict. That missed our marks, which were a median of 2.5%, nine in ten within 6%, four signs in five, and differences to 50%.", "Intensities weren't checked on surfaces. In 21 measured bands of 8 small gases, r²SCAN+rVV10's are a median 18% off, and lie between 0.7 and 1.6 times the measured ones, which are themselves unsure by 10 to 20%.", "The former's intensities of over 10 km/mol changed by a median of under 1% (at most 87%).", "The former's intensities of over 10 km/mol changed by a median 3% (at most 25%).", "Wavenumbers are unscaled, and are for this one structure at rest, with its periodic images moving in phase. Overtones, Fermi resonances, line widths, temperature, other conformers and sites, and coupling to groups that are held are all left out."], "before_the_step": {"moving_atoms": "InSi₇H₈O₉", "modes_given": "26 of 75", "bands": [{"assignment": "O–H stretch of OH on In", "at": "O111 O114", "modes": 2, "harmonic_per_cm": {"r²SCAN+rVV10": 3808, "rev-vdW-DF2": 3678, "PBEsol": 3704}, "range_per_cm": [3800, 3819], "with_anharmonicity_per_cm": 3623, "harmonic_with_D_per_cm": 2773, "bond_Å": {"r²SCAN+rVV10": 0.962, "rev-vdW-DF2": 0.973, "PBEsol": 0.973}, "force_constant_eV_per_Å2": 50.2}, {"assignment": "O–H stretch of OH on Si", "at": "O105", "modes": 1, "harmonic_per_cm": {"r²SCAN+rVV10": 3804, "rev-vdW-DF2": 3666, "PBEsol": 3605}, "with_anharmonicity_per_cm": 3616, "harmonic_with_D_per_cm": 2771, "bond_Å": {"r²SCAN+rVV10": 0.962, "rev-vdW-DF2": 0.973, "PBEsol": 0.978}, "force_constant_eV_per_Å2": 49.7}, {"assignment": "O–H stretch of weakly hydrogen-bonded OH on Si", "at": "O106", "modes": 1, "harmonic_per_cm": {"r²SCAN+rVV10": 3768, "rev-vdW-DF2": 3626, "PBEsol": 3603}, "with_anharmonicity_per_cm": 3578, "harmonic_with_D_per_cm": 2745, "bond_Å": {"r²SCAN+rVV10": 0.964, "rev-vdW-DF2": 0.976, "PBEsol": 0.979}, "force_constant_eV_per_Å2": 48.8, "hydrogen_bond": "2.58 Å from H to O"}, {"assignment": "O–H stretch of weakly hydrogen-bonded OH on Si", "at": "O99", "modes": 1, "harmonic_per_cm": {"r²SCAN+rVV10": 3715, "rev-vdW-DF2": 3562, "PBEsol": 3491}, "with_anharmonicity_per_cm": 3519, "harmonic_with_D_per_cm": 2705, "bond_Å": {"r²SCAN+rVV10": 0.967, "rev-vdW-DF2": 0.98, "PBEsol": 0.985}, "force_constant_eV_per_Å2": 47.5, "hydrogen_bond": "2.38 Å from H to O"}, {"assignment": "O–H stretch of weakly hydrogen-bonded OH on In and Si", "at": "O103", "modes": 1, "harmonic_per_cm": {"r²SCAN+rVV10": 3589, "rev-vdW-DF2": 3428, "PBEsol": 3124}, "with_anharmonicity_per_cm": 3387, "harmonic_with_D_per_cm": 2613, "normal_intensity_km_per_mol": {"r²SCAN+rVV10": 1.2, "rev-vdW-DF2": 5.0, "PBEsol": 150}, "bond_Å": {"r²SCAN+rVV10": 0.976, "rev-vdW-DF2": 0.988, "PBEsol": 1.007}, "force_constant_eV_per_Å2": 44.1, "hydrogen_bond": "2.28 Å from H to O"}, {"assignment": "O–H stretch of hydrogen-bonded OH on Si", "at": "O97", "modes": 1, "harmonic_per_cm": {"r²SCAN+rVV10": 3399, "rev-vdW-DF2": 3271, "PBEsol": 2979}, "with_anharmonicity_per_cm": 3148, "harmonic_with_D_per_cm": 2482, "bond_Å": {"r²SCAN+rVV10": 0.981, "rev-vdW-DF2": 0.993, "PBEsol": 1.011}, "force_constant_eV_per_Å2": 40.6, "hydrogen_bond": "1.83 Å from H to O"}, {"assignment": "O–H stretch of hydrogen-bonded OH on Si", "at": "O104", "modes": 1, "harmonic_per_cm": {"r²SCAN+rVV10": 3330, "rev-vdW-DF2": 3215, "PBEsol": 3089}, "with_anharmonicity_per_cm": 3063, "harmonic_with_D_per_cm": 2432, "bond_Å": {"r²SCAN+rVV10": 0.984, "rev-vdW-DF2": 0.996, "PBEsol": 1.005}, "force_constant_eV_per_Å2": 39.2, "hydrogen_bond": "1.77 Å from H to O"}, {"assignment": "bend of OH on In and Si", "at": "O103", "modes": 1, "harmonic_per_cm": {"r²SCAN+rVV10": 1111, "rev-vdW-DF2": 1113, "PBEsol": 1231}}, {"assignment": "Si–O stretch of O on In and Si", "at": "O98", "share_percent": 77, "modes": 1, "harmonic_per_cm": {"r²SCAN+rVV10": 1046, "rev-vdW-DF2": 1008, "PBEsol": 1018}, "harmonic_with_D_per_cm": 1047, "bond_Å": {"r²SCAN+rVV10": 1.593, "rev-vdW-DF2": 1.606, "PBEsol": 1.601}, "force_constant_eV_per_Å2": 31.5}, {"assignment": "bend of OH on Si", "at": "O104", "share_percent": 72, "modes": 1, "harmonic_per_cm": {"r²SCAN+rVV10": 1045, "rev-vdW-DF2": 1026, "PBEsol": 1051}}, {"assignment": "Si–O stretch of OH on Si", "at": "O97 O99 O104 O105 O106", "share_percent": 52, "mixed_with": "bend of OH on Si (24%); motion of the slab's own bonds (20%)", "modes": 8, "harmonic_per_cm": {"r²SCAN+rVV10": 940, "rev-vdW-DF2": 917, "PBEsol": 938}, "range_per_cm": [898, 988], "by_field_per_cm": {"normal": 937, "in_plane": 942}, "harmonic_with_D_per_cm": 891, "bond_Å": {"r²SCAN+rVV10": 1.621, "rev-vdW-DF2": 1.636, "PBEsol": 1.634}, "force_constant_eV_per_Å2": 27.4}, {"assignment": "bend of OH on Si", "at": "O105", "share_percent": 61, "mixed_with": "Si–O stretch of OH on Si (22%); motion of the slab's own bonds (16%)", "modes": 1, "harmonic_per_cm": {"r²SCAN+rVV10": 871, "rev-vdW-DF2": 854, "PBEsol": 874}}, {"assignment": "bend of OH on In", "at": "O111 O114", "share_percent": 50, "mixed_with": "torsion of OH on Si (16%); Si–O stretch of OH on In and Si (16%)", "modes": 2, "harmonic_per_cm": {"r²SCAN+rVV10": 866, "rev-vdW-DF2": 859, "PBEsol": 878}, "range_per_cm": [845, 877], "by_field_per_cm": {"normal": 846, "in_plane": 869}, "harmonic_with_D_per_cm": 654}, {"assignment": "Si–O stretch of OH on In and Si", "at": "O103", "share_percent": 60, "mixed_with": "motion of the slab's own bonds (16%)", "modes": 1, "harmonic_per_cm": {"r²SCAN+rVV10": 819, "rev-vdW-DF2": 790, "PBEsol": 821}, "bond_Å": {"r²SCAN+rVV10": 1.679, "rev-vdW-DF2": 1.694, "PBEsol": 1.686}, "force_constant_eV_per_Å2": 18.8}, {"assignment": "torsion of OH on Si", "at": "O104", "share_percent": 54, "mixed_with": "bend of OH on In (35%)", "coupling_percent": 4, "modes": 1, "harmonic_per_cm": {"r²SCAN+rVV10": 750, "rev-vdW-DF2": 737, "PBEsol": 770}}, {"assignment": "antisymmetric In–O stretch of OH on In", "at": "O111 O114", "modes": 1, "harmonic_per_cm": {"r²SCAN+rVV10": 578, "rev-vdW-DF2": 552, "PBEsol": 560}, "normal_intensity_km_per_mol": {"r²SCAN+rVV10": 1.3, "rev-vdW-DF2": 1.6, "PBEsol": 0.7}, "bond_Å": {"r²SCAN+rVV10": 2.01, "rev-vdW-DF2": 2.026, "PBEsol": 2.016}, "force_constant_eV_per_Å2": 15.0}, {"assignment": "symmetric In–O stretch of OH on In", "at": "O111 O114", "share_percent": 56, "mixed_with": "bend of OH on In and Si (36%)", "coupling_percent": 8, "modes": 1, "harmonic_per_cm": {"r²SCAN+rVV10": 535, "rev-vdW-DF2": 527}, "normal_intensity_km_per_mol": {"r²SCAN+rVV10": 0.5, "rev-vdW-DF2": 6.8}, "bond_Å": {"r²SCAN+rVV10": 2.015, "rev-vdW-DF2": 2.03, "PBEsol": 2.023}, "force_constant_eV_per_Å2": 14.6}], "strongest_left_out_for_their_coupling": ["torsion of OH on Si", "bend of OH on In and Si", "In–O stretch of OH on In and Si", "torsion of OH on In", "In–O stretch of O on In and Si", "skeletal bend at In on four O"], "agreement": "rev-vdW-DF2's wavenumbers lie a mean 2.8% below r²SCAN+rVV10's, and it agrees on the order of 29 of 29 pairs of bands 20 to 200 cm⁻¹ apart. PBEsol's wavenumbers lie a mean 2.6% below r²SCAN+rVV10's, and it agrees on the order of 27 of 28 pairs of bands 20 to 200 cm⁻¹ apart."}, "after_the_step": {"moving_atoms": "HfInSi₇H₇O₉Cl₃", "modes_given": "23 of 84", "bands": [{"assignment": "O–H stretch of OH on Si", "at": "O106", "modes": 1, "harmonic_per_cm": {"r²SCAN+rVV10": 3831, "rev-vdW-DF2": 3694, "PBEsol": 3674}, "with_anharmonicity_per_cm": 3646, "harmonic_with_D_per_cm": 2790, "bond_Å": {"r²SCAN+rVV10": 0.961, "rev-vdW-DF2": 0.972, "PBEsol": 0.974}, "force_constant_eV_per_Å2": 50.1}, {"assignment": "O–H stretch of OH on In", "at": "O111", "modes": 1, "harmonic_per_cm": {"r²SCAN+rVV10": 3819, "rev-vdW-DF2": 3687, "PBEsol": 3717}, "with_anharmonicity_per_cm": 3634, "harmonic_with_D_per_cm": 2781, "bond_Å": {"r²SCAN+rVV10": 0.961, "rev-vdW-DF2": 0.972, "PBEsol": 0.972}, "force_constant_eV_per_Å2": 50.4}, {"assignment": "O–H stretch of weakly hydrogen-bonded OH on Si", "at": "O99 O105", "modes": 2, "harmonic_per_cm": {"r²SCAN+rVV10": 3763, "rev-vdW-DF2": 3582, "PBEsol": 3498}, "range_per_cm": [3750, 3779], "by_field_per_cm": {"normal": 3755, "in_plane": 3764}, "with_anharmonicity_per_cm": 3569, "harmonic_with_D_per_cm": 2740, "bond_Å": {"r²SCAN+rVV10": 0.964, "rev-vdW-DF2": 0.978, "PBEsol": 0.983}, "force_constant_eV_per_Å2": 48.6, "hydrogen_bond": "2.51 Å from H to Cl or O"}, {"assignment": "O–H stretch of weakly hydrogen-bonded OH on Hf and Si", "at": "O97", "modes": 1, "harmonic_per_cm": {"r²SCAN+rVV10": 3502, "rev-vdW-DF2": 3209, "PBEsol": 3048}, "with_anharmonicity_per_cm": 3292, "harmonic_with_D_per_cm": 2549, "bond_Å": {"r²SCAN+rVV10": 0.98, "rev-vdW-DF2": 1.0, "PBEsol": 1.01}, "force_constant_eV_per_Å2": 41.8, "hydrogen_bond": "2.33 Å from H to O"}, {"assignment": "O–H stretch of hydrogen-bonded OH on In and Si", "at": "O103", "modes": 1, "harmonic_per_cm": {"r²SCAN+rVV10": 3259, "rev-vdW-DF2": 3095, "PBEsol": 2955}, "with_anharmonicity_per_cm": 2986, "harmonic_with_D_per_cm": 2378, "bond_Å": {"r²SCAN+rVV10": 0.989, "rev-vdW-DF2": 1.003, "PBEsol": 1.013}, "force_constant_eV_per_Å2": 36.9, "hydrogen_bond": "2.10 Å from H to Cl"}, {"assignment": "O–H stretch of hydrogen-bonded OH on Si", "at": "O104", "modes": 1, "harmonic_per_cm": {"r²SCAN+rVV10": 3249, "rev-vdW-DF2": 3125, "PBEsol": 2906}, "with_anharmonicity_per_cm": 2965, "harmonic_with_D_per_cm": 2374, "bond_Å": {"r²SCAN+rVV10": 0.988, "rev-vdW-DF2": 1.0, "PBEsol": 1.015}, "force_constant_eV_per_Å2": 37.5, "hydrogen_bond": "1.70 Å from H to O"}, {"assignment": "bend of OH on Hf and Si", "at": "O97", "modes": 1, "harmonic_per_cm": {"r²SCAN+rVV10": 1160, "rev-vdW-DF2": 1207, "PBEsol": 1245}, "harmonic_with_D_per_cm": 895}, {"assignment": "bend of OH on In and Si", "at": "O103", "modes": 1, "harmonic_per_cm": {"r²SCAN+rVV10": 1107, "rev-vdW-DF2": 1098, "PBEsol": 1112}}, {"assignment": "Si–O stretch of O on In and Si", "at": "O98", "share_percent": 79, "modes": 1, "harmonic_per_cm": {"r²SCAN+rVV10": 1062, "rev-vdW-DF2": 1022, "PBEsol": 1039}, "harmonic_with_D_per_cm": 1062, "bond_Å": {"r²SCAN+rVV10": 1.59, "rev-vdW-DF2": 1.604, "PBEsol": 1.599}, "force_constant_eV_per_Å2": 31.8}, {"assignment": "bend of OH on Si", "at": "O104", "share_percent": 68, "mixed_with": "Si–O stretch of OH on Si (17%)", "modes": 1, "harmonic_per_cm": {"r²SCAN+rVV10": 1049, "rev-vdW-DF2": 1034, "PBEsol": 1084}}, {"assignment": "Si–O stretch of OH on Si", "at": "O99 O104 O105 O106", "share_percent": 78, "mixed_with": "motion of the slab's own bonds (16%)", "modes": 4, "harmonic_per_cm": {"r²SCAN+rVV10": 970, "rev-vdW-DF2": 940, "PBEsol": 957}, "range_per_cm": [960, 984], "by_field_per_cm": {"normal": 976, "in_plane": 967}, "harmonic_with_D_per_cm": 961, "bond_Å": {"r²SCAN+rVV10": 1.616, "rev-vdW-DF2": 1.633, "PBEsol": 1.63}, "force_constant_eV_per_Å2": 28.6}, {"assignment": "bend of OH on In", "at": "O111", "share_percent": 42, "mixed_with": "torsion of OH on Si (38%)", "modes": 1, "harmonic_per_cm": {"r²SCAN+rVV10": 901, "rev-vdW-DF2": 892, "PBEsol": 966}, "harmonic_with_D_per_cm": 679}, {"assignment": "Hf–O stretch of O on Hf and In", "at": "O114", "share_percent": 33, "mixed_with": "bend of OH on Si (22%)", "modes": 1, "harmonic_per_cm": {"r²SCAN+rVV10": 883}, "bond_Å": {"r²SCAN+rVV10": 1.86, "rev-vdW-DF2": 1.874, "PBEsol": 1.867}, "force_constant_eV_per_Å2": 29.8}, {"assignment": "bend of OH on Si", "at": "O99 O105 O106", "share_percent": 58, "modes": 3, "harmonic_per_cm": {"r²SCAN+rVV10": 870, "rev-vdW-DF2": 865, "PBEsol": 880}, "range_per_cm": [857, 876]}, {"assignment": "Si–O stretch of OH on In and Si", "at": "O103", "share_percent": 73, "modes": 1, "harmonic_per_cm": {"r²SCAN+rVV10": 847, "rev-vdW-DF2": 819, "PBEsol": 834}, "bond_Å": {"r²SCAN+rVV10": 1.665, "rev-vdW-DF2": 1.676, "PBEsol": 1.669}, "force_constant_eV_per_Å2": 19.9}, {"assignment": "bend of OH on In", "at": "O111", "share_percent": 49, "mixed_with": "torsion of OH on Si (44%)", "modes": 1, "harmonic_per_cm": {"r²SCAN+rVV10": 763, "rev-vdW-DF2": 761, "PBEsol": 793}, "harmonic_with_D_per_cm": 559, "normal_intensity_km_per_mol": {"r²SCAN+rVV10": 2.0, "rev-vdW-DF2": 0.0, "PBEsol": 1.3}}, {"assignment": "In–O stretch of OH on In", "at": "O111", "modes": 1, "harmonic_per_cm": {"r²SCAN+rVV10": 574, "rev-vdW-DF2": 546, "PBEsol": 553}, "harmonic_with_D_per_cm": 544, "normal_intensity_km_per_mol": {"r²SCAN+rVV10": 0.8, "rev-vdW-DF2": 0.1, "PBEsol": 0.7}, "bond_Å": {"r²SCAN+rVV10": 1.997, "rev-vdW-DF2": 2.014, "PBEsol": 2.004}, "force_constant_eV_per_Å2": 15.8}], "strongest_left_out_for_their_coupling": ["torsion of OH on Si", "Si–O stretch of OH on Hf and Si", "Hf–Cl stretch of Cl on Hf", "bend of OH on In and Si", "bend of OH on Hf and Si", "skeletal bend at Hf on three Cl and two O"], "agreement": "rev-vdW-DF2's wavenumbers lie a mean 2.8% below r²SCAN+rVV10's, and it agrees on the order of 25 of 25 pairs of bands 20 to 200 cm⁻¹ apart. PBEsol's wavenumbers lie a mean 2.0% below r²SCAN+rVV10's, and it agrees on the order of 24 of 25 pairs of bands 20 to 200 cm⁻¹ apart."}, "difference_spectrum": {"about": "r²SCAN+rVV10's harmonic spectrum of the moving groups alone, after the step less before, for a field along the normal, with Gaussian lines 20 cm⁻¹ wide at half height. These are its largest peaks above 1020 cm⁻¹ that come from the bands given, each as the km/mol of one line of the same height. A band that only shifts makes a loss beside a gain, though one of the two can be too low or too weak to be listed. Gases aren't included. Nor are any groups that were held, whose intensities can change by as much or more, as an adsorbate screens or turns them.", "peaks": [{"per_cm": 3831, "mostly": "O–H stretch of OH on Si"}, {"per_cm": 3802, "mostly": "O–H stretch of OH on In"}, {"per_cm": 3779, "mostly": "O–H stretch of weakly hydrogen-bonded OH on Si"}, {"per_cm": 3750, "mostly": "O–H stretch of weakly hydrogen-bonded OH on Si"}, {"per_cm": 3715, "mostly": "O–H stretch of weakly hydrogen-bonded OH on Si"}, {"per_cm": 3399, "mostly": "O–H stretch of hydrogen-bonded OH on Si"}, {"per_cm": 3330, "mostly": "O–H stretch of hydrogen-bonded OH on Si"}, {"per_cm": 3250, "mostly": "O–H stretch of hydrogen-bonded OH on Si"}, {"per_cm": 1160, "mostly": "bend of OH on Hf and Si"}, {"per_cm": 1112, "mostly": "bend of OH on In and Si"}, {"per_cm": 1064, "mostly": "Si–O stretch of O on In and Si"}, {"per_cm": 1044, "mostly": "Si–O stretch of O on In and Si"}], "held_groups": "By PBEsol's forces in fields of ±0.1 V/Å, and with each bond as a local mode, the held bonds' stretches' summed normal intensity goes from 16 to 17 km/mol for 1 O–H."}, "notes": ["In PBEsol's structure after the step, bonds point up to 26° away from their directions in r²SCAN+rVV10's (most of all O106–H109), so the two methods' values are for different conformers."], "run_times": ["r²SCAN+rVV10 relaxation in VASP, after a rough warm-up in PBEsol, 2 runs (116 to 119 atoms): 1,358 to 1,504 s each on 32 vCPUs (AMD EPYC).", "r²SCAN+rVV10 force constants and dipole derivatives by finite differences in VASP, after a rough warm-up in PBEsol, 25 runs (116 to 119 atoms): 836 to 6,694 s each on 32 vCPUs (AMD EPYC, Intel Xeon).", "rev-vdW-DF2 relaxation in VASP, after a rough warm-up in PBEsol, 2 runs (116 to 119 atoms): 1,358 to 3,669 s each on 16 vCPUs (AMD EPYC).", "rev-vdW-DF2 force constants and dipole derivatives by finite differences in VASP, after a rough warm-up in PBEsol, 21 runs (116 to 119 atoms): 938 to 11,743 s each on 16 vCPUs (AMD EPYC, Intel Xeon).", "PBEsol relaxation in VASP, after a rough warm-up in PBEsol, 2 runs (116 to 119 atoms): 996 to 2,564 s each on 16 vCPUs (AMD EPYC).", "PBEsol force constants and dipole derivatives by finite differences in VASP, after a rough warm-up in PBEsol, 21 runs (116 to 119 atoms): 403 to 4,507 s each on 16 vCPUs (AMD EPYC, Intel Xeon).", "PBEsol Born charges by perturbation theory in VASP, after a rough warm-up in PBEsol, 2 runs (116 to 119 atoms): 3,708 to 4,346 s each on 16 vCPUs (AMD EPYC, Intel Xeon).", "PBEsol forces in two fields along the normal in VASP, after a rough warm-up in PBEsol, 2 runs (116 to 119 atoms): 361 to 430 s each on 16 vCPUs (AMD EPYC)."]}